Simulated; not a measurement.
{"formula": "Cd3ZnO4", "space_group": "P-43m", "property": "electric field gradients and quadrupole couplings", "method": {"name": "r²SCAN", "program": "dft", "known_error": "In our tests on 74 crystals, 83 quadrupole couplings of various elements lay typically 10% from the measured ones, and within 25% four times in five, though small ones can be far off."}, "notes": ["The gradients are for atoms at rest. Vzz is the tensor's principal value of largest size. A coupling is the size of eQVzz/h, for the isotope's tabulated quadrupole moment Q (Stone, IAEA, INDC(NDS)-0833, 2021).", "The remaining notes are on the crystal's structure and ground state.", "The gap of an oxide of Zn, Cd, In or tetravalent Sn in r²SCAN is often half the real one."], "caution": "The crystal's structure or ground state is in some doubt; see the notes after the results.", "structure": {"cell": {"a": 4.935}, "sites": [["Cd", "3c", 0, 0.5, 0.5], ["Zn", "1a", 0, 0, 0], ["O", "4e", 0.2317, 0.2317, 0.2317]], "relaxed_in": "r²SCAN", "starting_structure": "a calculated one from the Alexandria database"}, "values": {"sites": {"Cd": {"Vzz_1e21_V_per_m2": 5.74, "asymmetry": 0.0}, "Zn": {"Vzz_1e21_V_per_m2": 0.0}, "O": {"Vzz_1e21_V_per_m2": 1.56, "asymmetry": 0.0, "Vzz_axis": "along ⟨111⟩ (towards a neighbouring Zn)", "isotope": "17O", "quadrupole_coupling_size_MHz": 0.965, "highest_NQR_line_MHz": 0.29}}}, "ground_state": {"method": "r²SCAN", "program": "dft", "energy_above_hull_meV_per_atom": 85, "magnetic_order": "none"}, "notes_on_the_results": {"notes": ["Among the atoms of O, Vzz lies along 4 different directions.", "By Löwdin's projections, O's p orbital along the axis of Vzz holds 1.77 electrons, and the two across it 1.79 each on average. These counts move charge from anions to cations, so they compare only between sites with like neighbours, and to about 0.03 electron. In our tests an imbalance of under 0.2 electron followed the gradient poorly.", "The remaining notes are on the crystal's structure and ground state.", "Another structure of this formula, one from Alexandria in space group Pmn2_1, lies 22 meV per atom below the crystal."]}, "run_times": {"this_property": ["r²SCAN single point with electric field gradients (8 atoms, 500 k-points): 8 s on 4 vCPUs (AMD EPYC).", "r²SCAN single point (8 atoms, 500 k-points): 9 s on 4 vCPUs (AMD EPYC).", "Together these used 68 vCPU-seconds."]}}